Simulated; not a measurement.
{"series": "A free film of polar orthorhombic (Pca2₁) ZrO2 with (100) faces, 8 layers of cations thick, at its crystal's own lattice, with both faces ended alike", "what_changes": "the ending", "about": "These values are gathered from the members' own records, and the series may have further members that aren't given here. A pair of members is compared in the methods that have both. The methods disagree on it if two put it in opposite orders, each by more than any stated margin, and it's otherwise too close to tell if one is within that margin. Signs are counted likewise. A percentage is null where the mean size is within the margin. Agreement between methods doesn't show that they're right.", "quantities": [{"quantity": "the film's gap, in eV", "methods_and_checks": [{"for": ["bare"], "about": "Single points, in VASP unless another code is named, on r²SCAN+rVV10 structures that the learned potential PET-MAD searched, at 0 K with static nuclei. One-shot HSE06 is HSE06's energy and levels on r²SCAN+rVV10's orbitals, without self-consistency. The crystals' ionisation energies in HSE06, one-shot or self-consistent, against 9 from photoemission on oxides and GaN: 7% off on average (our mark is 10%), and 3 are too large in size; the changes between them are 71% off (mark 50%), and 24 of 27 go the right way. This missed our marks. A search with twice the effort, from another seed, found a lower form, by over 0.02 J/m², in 0 of 40 bare films that keep their phase. The largest gain was 0.00 J/m², or 0% of their mean surface energy. The records give the forms so found, but a film with no such start may have missed as much. One-shot gaps are wider than self-consistent ones by 10% in TiO2, 32% in CeO2, and within 5% of them in our other compounds that had both."}, {"for": ["2 × (H2O taken up) on each face"], "about": "Single points, in VASP unless another code is named, on r²SCAN+rVV10 structures that the learned potential PET-MAD searched, at 0 K with static nuclei. One-shot HSE06 is HSE06's energy and levels on r²SCAN+rVV10's orbitals, without self-consistency. The crystals' ionisation energies in HSE06, one-shot or self-consistent, against 9 from photoemission on oxides and GaN: 7% off on average (our mark is 10%), and 3 are too large in size; the changes between them are 71% off (mark 50%), and 24 of 27 go the right way. This missed our marks. A search with twice the effort, from another seed, found a lower form, by over 0.02 J/m², in 3 of 34 films with an ending or moved ions that keep their phase. The largest gain was 0.09 J/m², or 8% of their mean surface energy. The records give the forms so found, but a film with no such start may have missed as much. With hydrogen on the faces, the levels depend on which of several nearly tied arrangements is lowest. In 33 of our first 94 watered films with several forms, those within 0.1 eV of each other differed by over 0.5 eV in the vacuum's step, and by up to 1.9 eV, or 30% of an ionisation energy. One-shot gaps are wider than self-consistent ones by 10% in TiO2, 32% in CeO2, and within 5% of them in our other compounds that had both."}, {"for": ["2 × (O replaced by 2 F) on each face"], "about": "Single points, in VASP unless another code is named, on r²SCAN+rVV10 structures that the learned potential PET-MAD searched, at 0 K with static nuclei. One-shot HSE06 is HSE06's energy and levels on r²SCAN+rVV10's orbitals, without self-consistency. The crystals' ionisation energies in HSE06, one-shot or self-consistent, against 9 from photoemission on oxides and GaN: 7% off on average (our mark is 10%), and 3 are too large in size; the changes between them are 71% off (mark 50%), and 24 of 27 go the right way. This missed our marks. A search with twice the effort, from another seed, found a lower form, by over 0.02 J/m², in 3 of 34 films with an ending or moved ions that keep their phase. The largest gain was 0.09 J/m², or 8% of their mean surface energy. The records give the forms so found, but a film with no such start may have missed as much. One-shot gaps are wider than self-consistent ones by 10% in TiO2, 32% in CeO2, and within 5% of them in our other compounds that had both."}], "members": [{"member": "bare", "r²SCAN+rVV10": 4.01, "one-shot HSE06": 5.22, "HSE06": 5.11}, {"member": "2 × (H2O taken up) on each face", "r²SCAN+rVV10": 4.49, "one-shot HSE06": 5.72, "HSE06": 5.62}, {"member": "2 × (O replaced by 2 F) on each face", "r²SCAN+rVV10": 4.48, "one-shot HSE06": 5.71, "HSE06": 5.61}], "agreement": {"margin": 0.05, "all methods": {"on_each_member's_sign": {"agree": 3, "disagree": 0}, "on_each_pair's_order": {"agree": 2, "disagree": 0, "too_close_to_tell": 1}}, "one-shot HSE06 against r²SCAN+rVV10": {"on_each_member's_sign": {"agree": 3, "disagree": 0}, "on_each_pair's_order": {"agree": 2, "disagree": 0, "too_close_to_tell": 1}, "mean_difference": 1.22, "mean_absolute_difference_as_percent_of_the_mean_size": 28.3, "mean_absolute_difference_in_changes_between_members_as_percent_of_their_mean_size": 4.2}, "HSE06 against r²SCAN+rVV10": {"on_each_member's_sign": {"agree": 3, "disagree": 0}, "on_each_pair's_order": {"agree": 2, "disagree": 0, "too_close_to_tell": 1}, "mean_difference": 1.12, "mean_absolute_difference_as_percent_of_the_mean_size": 25.9, "mean_absolute_difference_in_changes_between_members_as_percent_of_their_mean_size": 6.2}}}, {"quantity": "the crystal's ionisation energy through the film's faces, as their mean, in eV", "methods_and_checks": [{"for": ["bare"], "about": "Single points, in VASP unless another code is named, on r²SCAN+rVV10 structures that the learned potential PET-MAD searched, at 0 K with static nuclei. One-shot HSE06 is HSE06's energy and levels on r²SCAN+rVV10's orbitals, without self-consistency. The crystals' ionisation energies in HSE06, one-shot or self-consistent, against 9 from photoemission on oxides and GaN: 7% off on average (our mark is 10%), and 3 are too large in size; the changes between them are 71% off (mark 50%), and 24 of 27 go the right way. This missed our marks. A search with twice the effort, from another seed, found a lower form, by over 0.02 J/m², in 0 of 40 bare films that keep their phase. The largest gain was 0.00 J/m², or 0% of their mean surface energy. The records give the forms so found, but a film with no such start may have missed as much. One-shot gaps are wider than self-consistent ones by 10% in TiO2, 32% in CeO2, and within 5% of them in our other compounds that had both."}, {"for": ["2 × (H2O taken up) on each face"], "about": "Single points, in VASP unless another code is named, on r²SCAN+rVV10 structures that the learned potential PET-MAD searched, at 0 K with static nuclei. One-shot HSE06 is HSE06's energy and levels on r²SCAN+rVV10's orbitals, without self-consistency. The crystals' ionisation energies in HSE06, one-shot or self-consistent, against 9 from photoemission on oxides and GaN: 7% off on average (our mark is 10%), and 3 are too large in size; the changes between them are 71% off (mark 50%), and 24 of 27 go the right way. This missed our marks. A search with twice the effort, from another seed, found a lower form, by over 0.02 J/m², in 3 of 34 films with an ending or moved ions that keep their phase. The largest gain was 0.09 J/m², or 8% of their mean surface energy. The records give the forms so found, but a film with no such start may have missed as much. With hydrogen on the faces, the levels depend on which of several nearly tied arrangements is lowest. In 33 of our first 94 watered films with several forms, those within 0.1 eV of each other differed by over 0.5 eV in the vacuum's step, and by up to 1.9 eV, or 30% of an ionisation energy. One-shot gaps are wider than self-consistent ones by 10% in TiO2, 32% in CeO2, and within 5% of them in our other compounds that had both."}, {"for": ["2 × (O replaced by 2 F) on each face"], "about": "Single points, in VASP unless another code is named, on r²SCAN+rVV10 structures that the learned potential PET-MAD searched, at 0 K with static nuclei. One-shot HSE06 is HSE06's energy and levels on r²SCAN+rVV10's orbitals, without self-consistency. The crystals' ionisation energies in HSE06, one-shot or self-consistent, against 9 from photoemission on oxides and GaN: 7% off on average (our mark is 10%), and 3 are too large in size; the changes between them are 71% off (mark 50%), and 24 of 27 go the right way. This missed our marks. A search with twice the effort, from another seed, found a lower form, by over 0.02 J/m², in 3 of 34 films with an ending or moved ions that keep their phase. The largest gain was 0.09 J/m², or 8% of their mean surface energy. The records give the forms so found, but a film with no such start may have missed as much. One-shot gaps are wider than self-consistent ones by 10% in TiO2, 32% in CeO2, and within 5% of them in our other compounds that had both."}], "members": [{"member": "bare", "r²SCAN+rVV10": 7.79, "one-shot HSE06": 8.54, "HSE06": 8.55}, {"member": "2 × (H2O taken up) on each face", "r²SCAN+rVV10": 6.3, "one-shot HSE06": 7.04, "HSE06": 7.04}, {"member": "2 × (O replaced by 2 F) on each face", "r²SCAN+rVV10": 9.38, "one-shot HSE06": 10.13, "HSE06": 10.26}], "agreement": {"margin": 0.05, "all methods": {"on_each_member's_sign": {"agree": 3, "disagree": 0}, "on_each_pair's_order": {"agree": 3, "disagree": 0}}, "one-shot HSE06 against r²SCAN+rVV10": {"on_each_member's_sign": {"agree": 3, "disagree": 0}, "on_each_pair's_order": {"agree": 3, "disagree": 0}, "mean_difference": 0.747, "mean_absolute_difference_as_percent_of_the_mean_size": 9.5, "mean_absolute_difference_in_changes_between_members_as_percent_of_their_mean_size": 0.3}, "HSE06 against r²SCAN+rVV10": {"on_each_member's_sign": {"agree": 3, "disagree": 0}, "on_each_pair's_order": {"agree": 3, "disagree": 0}, "mean_difference": 0.793, "mean_absolute_difference_as_percent_of_the_mean_size": 10.1, "mean_absolute_difference_in_changes_between_members_as_percent_of_their_mean_size": 4.5}}}, {"quantity": "the mean surface stress, in N/m", "methods_and_checks": [{"for": ["bare"], "about": "Single points, in VASP unless another code is named, on r²SCAN+rVV10 structures that the learned potential PET-MAD searched, at 0 K with static nuclei. One-shot HSE06 is HSE06's energy and levels on r²SCAN+rVV10's orbitals, without self-consistency. It hasn't been checked against measurements. A search with twice the effort, from another seed, found a lower form, by over 0.02 J/m², in 0 of 40 bare films that keep their phase. The largest gain was 0.00 J/m², or 0% of their mean surface energy. The records give the forms so found, but a film with no such start may have missed as much."}, {"for": ["2 × (H2O taken up) on each face", "2 × (O replaced by 2 F) on each face"], "about": "Single points, in VASP unless another code is named, on r²SCAN+rVV10 structures that the learned potential PET-MAD searched, at 0 K with static nuclei. One-shot HSE06 is HSE06's energy and levels on r²SCAN+rVV10's orbitals, without self-consistency. It hasn't been checked against measurements. A search with twice the effort, from another seed, found a lower form, by over 0.02 J/m², in 3 of 34 films with an ending or moved ions that keep their phase. The largest gain was 0.09 J/m², or 8% of their mean surface energy. The records give the forms so found, but a film with no such start may have missed as much."}], "members": [{"member": "bare", "r²SCAN+rVV10": 0.86}, {"member": "2 × (H2O taken up) on each face", "r²SCAN+rVV10": -0.37}, {"member": "2 × (O replaced by 2 F) on each face", "r²SCAN+rVV10": -0.09}]}, {"quantity": "the polar shift in the film's middle, as a percentage of the crystal's", "methods_and_checks": [{"for": ["bare"], "about": "Single points, in VASP unless another code is named, on r²SCAN+rVV10 structures that the learned potential PET-MAD searched, at 0 K with static nuclei. One-shot HSE06 is HSE06's energy and levels on r²SCAN+rVV10's orbitals, without self-consistency. It hasn't been checked against measurements. A search with twice the effort, from another seed, found a lower form, by over 0.02 J/m², in 0 of 40 bare films that keep their phase. The largest gain was 0.00 J/m², or 0% of their mean surface energy. The records give the forms so found, but a film with no such start may have missed as much."}, {"for": ["2 × (H2O taken up) on each face"], "about": "Single points, in VASP unless another code is named, on r²SCAN+rVV10 structures that the learned potential PET-MAD searched, at 0 K with static nuclei. One-shot HSE06 is HSE06's energy and levels on r²SCAN+rVV10's orbitals, without self-consistency. It hasn't been checked against measurements. A search with twice the effort, from another seed, found a lower form, by over 0.02 J/m², in 3 of 34 films with an ending or moved ions that keep their phase. The largest gain was 0.09 J/m², or 8% of their mean surface energy. The records give the forms so found, but a film with no such start may have missed as much. With hydrogen on the faces, the levels depend on which of several nearly tied arrangements is lowest. In 33 of our first 94 watered films with several forms, those within 0.1 eV of each other differed by over 0.5 eV in the vacuum's step, and by up to 1.9 eV, or 30% of an ionisation energy."}, {"for": ["2 × (O replaced by 2 F) on each face"], "about": "Single points, in VASP unless another code is named, on r²SCAN+rVV10 structures that the learned potential PET-MAD searched, at 0 K with static nuclei. One-shot HSE06 is HSE06's energy and levels on r²SCAN+rVV10's orbitals, without self-consistency. It hasn't been checked against measurements. A search with twice the effort, from another seed, found a lower form, by over 0.02 J/m², in 3 of 34 films with an ending or moved ions that keep their phase. The largest gain was 0.09 J/m², or 8% of their mean surface energy. The records give the forms so found, but a film with no such start may have missed as much."}], "members": [{"member": "bare", "r²SCAN+rVV10": 89.0}, {"member": "2 × (H2O taken up) on each face", "r²SCAN+rVV10": 98.0}, {"member": "2 × (O replaced by 2 F) on each face", "r²SCAN+rVV10": 101.0}]}]}